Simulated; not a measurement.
{"formula": "Cu3TaTe2S2", "space_group": "Cmm2", "property": "lattice thermal conductivity", "of": {"temperature_K": 300}, "method": {"name": "the phonons' Boltzmann equation with three-phonon, four-phonon and isotope scattering, and wave-like tunnelling between branches, on forces from r²SCAN", "program": "The DFT code, phono3py 4.13 and FourPhonon 1.3, with our own scripts for the force constants", "known_error": "In our test of r²SCAN near 300 K on 44 crystals that are bonded in three dimensions, it lay typically 13% above single crystals' measured values and 50% above polycrystals', and one in ten was off by a factor of 2."}, "notes": ["Te and S are ordered here on sites with like surroundings, over which a real sample may mix them at random. The conductivity is the ordered model's. Scattering by disorder is left out, so the disordered alloy's may be several times lower, above all where it mixes unlike masses.", "The conductivity is a mean over directions, for the perfect lattice as it is at 0 K, whether or not that survives to this temperature.", "The force constants were fitted to the forces in 178 randomly displaced supercells, with Born charges found by perturbation theory with r²SCAN.", "The strongest bonds set the cubic forces' share, which says little of a loosely held atom.", "The carriers' medians are weighted by the heat that each mode carries, and that of the free path needn't be the product of the other two. These medians follow whichever modes still carry the heat, so more scattering can raise them.", "Branches are counted from the lowest at each wavevector.", "The phonons' mesh has 1,386 wavevectors, and a listed mode's share of the heat is that of all its equivalent wavevectors together. The modes nearest Γ also stand for the longer waves that the mesh misses, so their shares, and those of the lowest frequencies, depend on the mesh.", "Tunnelling between branches is in the conductivity, and is left out of the shares of the heat and of the medians.", "The grains' walls are taken to scatter every phonon. The values by axis within one grain include tunnelling.", "An element's sites are numbered in the order in which the structure lists them.", "Wavevectors q are in the reciprocal axes of the conventional cell.", "The values leave out spin–orbit coupling.", "The remaining notes are on the crystal's structure and ground state.", "r²SCAN puts Cu's and Ag's filled d levels too high, so such a compound's gap is typically 0.6 to 1.1 eV too narrow, and can close."], "structure": {"cell": {"a": 7.975, "b": 8.298, "c": 5.691}, "sites": [["Cu", "2a", 0, 0, 0], ["Cu", "4c", 0.25, 0.25, 0.4702], ["Ta", "2a", 0, 0, 0.4893], ["Te", "4d", 0.2724, 0, 0.7524], ["S", "4e", 0, 0.2257, 0.2532]], "relaxed_in": "r²SCAN", "starting_structure": "a calculated one, made by putting other elements into a structure from the Materials Project or the Crystallography Open Database and relaxing it with the learned potential PET-OMat"}, "values": {"conductivity_W_per_m_K": 4.7, "conductivity_by_axis_W_per_m_K": {"a": 5.1, "b": 4.8, "c": 4.2}, "isotopically_pure_conductivity_W_per_m_K": 4.8, "conductivity_in_100_nm_grains_W_per_m_K": 2.7, "conductivity_by_axis_within_one_100_nm_grain_W_per_m_K": {"a": 2.9, "b": 2.8, "c": 2.3}, "frequency_below_which_heat_is_carried_in_100_nm_grains_cm-1": {"50%": 44, "90%": 68}, "percent_of_heat_by_the_lowest_three_branches_in_100_nm_grains": 88, "lattice_thermal_diffusivity_mm2_per_s": 2.9, "isochoric_heat_capacity_MJ_per_m3_K": 1.65, "heat_carriers": {"median_free_path_nm": 67, "median_speed_km_per_s": 1.8, "median_lifetime_ps": 37, "percent_of_heat_capacity_that_carries_half_the_heat": 1.3}, "frequency_below_which_heat_is_carried_cm-1": {"50%": 39, "90%": 60}, "percent_of_heat_by_frequency_cm-1": {"0 to 20": 18, "20 to 30": 15, "30 to 40": 20, "40 to 50": 24, "50 to 60": 13, "60 to 70": 5, "over 70": 5}, "percent_of_heat_by_branch": {"1": 28, "2": 32, "3": 32, "4": 3, "5": 2, "6": 0, "7 to 24": 2}, "modes_that_carry_the_most_heat": [{"branch": 3, "at": "q = (0, 0, 1/11)", "equivalent_wavevectors": 2, "frequency_cm-1": 19, "speed_km_per_s": 3.4, "lifetime_ps": 160, "percent_of_heat": 2.4}, {"branch": 3, "at": "q = (1/9, 1/7, 1/11)", "equivalent_wavevectors": 8, "frequency_cm-1": 30, "speed_km_per_s": 3.1, "lifetime_ps": 59, "percent_of_heat": 2.2}, {"branch": 3, "at": "q = (0, 1/7, 0)", "equivalent_wavevectors": 2, "frequency_cm-1": 19, "speed_km_per_s": 3.3, "lifetime_ps": 110, "percent_of_heat": 1.6}, {"branch": 1, "at": "q = (1/9, 1/7, 1/11)", "equivalent_wavevectors": 8, "frequency_cm-1": 18, "speed_km_per_s": 2.0, "lifetime_ps": 97, "percent_of_heat": 1.5}, {"branch": 3, "at": "q = (1/9, 0, 1/11)", "equivalent_wavevectors": 4, "frequency_cm-1": 24, "speed_km_per_s": 3.3, "lifetime_ps": 64, "percent_of_heat": 1.5}, {"branch": 3, "at": "q = (1/9, 0, 0)", "equivalent_wavevectors": 2, "frequency_cm-1": 19, "speed_km_per_s": 3.9, "lifetime_ps": 85, "percent_of_heat": 1.4}, {"branch": 3, "at": "q = (2/9, 1/7, 1/11)", "equivalent_wavevectors": 8, "frequency_cm-1": 42, "speed_km_per_s": 3.1, "lifetime_ps": 40, "percent_of_heat": 1.3}, {"branch": 3, "at": "q = (1/9, 2/7, 1/11)", "equivalent_wavevectors": 8, "frequency_cm-1": 43, "speed_km_per_s": 2.8, "lifetime_ps": 48, "percent_of_heat": 1.2}], "heat_capacity_weighted_anharmonic_linewidth_percent_of_frequency": 2.0, "cubic_forces_at_classical_thermal_displacements_percent_of_harmonic": 19, "four_phonon_percent_of_heat_carrying_phonons_scattering": 10, "tunnelling_percent_of_conductivity": 1}, "ground_state": {"method": "r²SCAN", "program": "dft", "energy_above_hull_meV_per_atom": 5, "magnetic_order": "none"}, "notes_on_the_results": {"notes": ["The conductivity would be 12% higher without four-phonon scattering, and 1% lower in the relaxation-time approximation.", "Our own correction for the longest sound waves, which phono3py's mesh samples poorly, gives 9% of the conductivity.", "By the fitted force constants, the lowest optical mode at Γ is 69 cm⁻¹, with 54% of its kinetic energy on Te and 41% on Cu (25% on Cu2 and 16% on Cu1); and the lowest mode of the waves that double the cell, at q = (0, 0, 1/2), is 36 cm⁻¹, moving the atoms mostly along b, with 45% of its kinetic energy on Te, 26% on Cu (25% on Cu2) and 23% on Ta. Under 40 cm⁻¹ the fit can be off by tens of cm⁻¹, and can hide a weak instability. A mode can be low because its atoms are heavy, so these shares needn't show which atom is held most loosely.", "A separate calculation of its harmonic spectrum, by frozen waves, found no imaginary mode at its own wavevectors."]}, "run_times": {"this_property": ["Drawing of randomly displaced supercells: 1 s on 4 vCPUs (AMD EPYC).", "r²SCAN single point, 62 runs: from 7 s (32 atoms, 12 k-points) to 17 s (40 atoms, 12 k-points) on 16 vCPUs (AMD EPYC), summing to 12 min.", "r²SCAN single point, 120 runs: from 11 s (24 atoms, 9 k-points) to 31 s (40 atoms, 6 k-points) on 4 vCPUs (AMD EPYC), summing to 41 min.", "r²SCAN DFPT permittivity and Born charges with their ground state (8 atoms, 96 k-points, further k-points of its own for the field's response): 24 s on 16 vCPUs (AMD EPYC).", "phono3py and FourPhonon, phonon Boltzmann transport with three-phonon scattering and randomly sampled four-phonon processes, after a fit of force constants to given forces (8 atoms, 1,386 three-phonon q-points): 4.2 min on 16 vCPUs (Intel Xeon).", "Together these used 7.3 vCPU-hours."]}}